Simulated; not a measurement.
{"formula": "Ga(OH)3", "space_group": "R-3", "property": "refractive index and optical absorption", "method": {"name": "r²SCAN by independent particles, moved to HSE06's gap, without excitons, local fields, phonons or spin–orbit coupling", "program": "dft", "known_error": "In our tests on 54 crystals with direct gaps over 1.2 eV, it missed the refractive index measured below the gap by 3% on average, while Abbe numbers were about a quarter too high, and absorption near the edge was often only half the measured."}, "notes": ["The onsets share the error of HSE06's gap. In our tests on 19 crystals other than halides to which it gave over 6 eV, HSE06 missed the measured gap, mostly an edge of absorption, by 0.65 eV on average, and was usually too narrow.", "The remaining notes are on the crystal's structure and ground state.", "The gap in r²SCAN is typically 20 to 30% too narrow, by our tests."], "structure": {"cell": {"a": 10.582, "c": 6.396}, "sites": [["Ga", "3a", 0, 0, 0], ["Ga", "9e", 0.5, 0, 0], ["O", "18f", 0.0168, 0.1622, 0.1773], ["O", "18f", 0.0477, 0.2719, 0.5888], ["H", "18f", 0.0269, 0.6047, 0.6572], ["H", "18f", 0.069, 0.8851, 0.7292]], "relaxed_in": "r²SCAN", "starting_structure": "a calculated one from the Materials Project"}, "values": {"refractive_index_at_long_wavelengths": 1.68, "electronic_permittivity": 2.83, "refractive_index_at_589_nm": 1.7, "birefringence_at_long_wavelengths": 0.001, "birefringence_at_589_nm": 0.001, "abbe_number": 69, "onset_of_direct_absorption_at_1_per_μm_eV": 6.41, "onset_above_band_gap_eV": 0.26, "onset_of_direct_absorption_at_10_per_μm_eV": 6.89, "direct_absorption_at_589_nm_per_μm": 0, "efficiency_of_an_ideal_solar_cell_0.5_μm_thick_by_direct_absorption_percent": 0.0}, "measured": ["Measured on Ga(OH)3 (söhngeite): refractive index 1.736 (at 589 nm).", "Measured on Ga(OH)3 (söhngeite, Im-3): refractive index 1.736."], "ground_state": {"method": "r²SCAN", "program": "dft", "energy_above_hull_meV_per_atom": 0, "magnetic_order": "none"}, "notes_on_the_results": {"notes": ["Every transition is moved up by 1.21 eV, which makes the least direct gap 6.22 eV, as in HSE06. The band gap in HSE06 is 6.14 eV, and without phonons nothing is absorbed between the two.", "The transition across r²SCAN's least direct gap, at Γ, is forbidden or nearly so: its Kane energy 2|p|²/m is under 0.01 eV. The first transition at that point whose mean Kane energy is 1 eV or more lies 0.19 eV higher.", "Some polarisation reaches 1 per μm at 6.40 eV, and at 6.59 eV all of them do, a spread of 0.19 eV. By axis, it is first reached at 6.40 eV across c and 6.59 eV along c.", "Up to 13 eV, the mean ε₂, smoothed by 0.1 eV, has a peak of 3.8 at 12.3 eV."]}, "run_times": {"this_property": ["HSE06 single point with band energies (28 atoms, 3×3×3 k-mesh, bands at 3 k-points): 13 s on 16 vCPUs (Intel Xeon).", "r²SCAN single point with independent-particle optics (28 atoms, 5×5×5 k-mesh, 126 bands, k·p interpolation between the k-points): 35 s on 4 vCPUs (AMD EPYC).", "r²SCAN single point with independent-particle optics (28 atoms, 5×5×5 k-mesh, 1 k-point for the optics, 42 empty bands): 20 s on 4 vCPUs (Intel Xeon).", "Together these used 7.1 vCPU-minutes."]}}